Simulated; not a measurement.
{"formula": "MgV(CO3)2", "space_group": "R-3", "property": "relaxed structure and formation energy", "method": {"name": "r²SCAN+U (U = 1 eV on V)", "program": "dft", "known_error": "On oxides and halides with a U in our tests, it missed measured formation enthalpies by 0.03 eV per atom and volumes by 1% on average. Its competing phases and elements may have used one too. Put on one zero, their energies agreed within 0.13 meV per atom in nine of ten, but about one magnetic run in fifty ended in another state."}, "notes": ["A learned potential took the relaxation's first steps, and DFT finished it. No distortion of lower symmetry was looked for, except any that an order of spins or orbitals brings, so the crystal may be unstable against one.", "The hull is built from a list of measured and predicted phases of these elements, in the same method. Most of those were relaxed by a learned potential and then loosely by DFT, which in a few left the potential's cell as it was.", "The energies of the metals with a U, and of O₂, F₂ and Cl₂, each have a shift that is fitted to measured formation enthalpies.", "The relaxed crystal is itself among the listed phases, one from the Materials Project.", "Its gap is called direct or indirect in the zone of the magnetic cell, which is twice as large as the crystal's primitive cell and folds its bands.", "In our tests on oxides, the gap in r²SCAN with a U missed measured ones by 0.5 eV on average, and was about as often too wide as too narrow.", "r²SCAN+U can choose the wrong magnetic order, or give one to a crystal that really has none."], "structure": {"cell": {"a": 4.689, "c": 15.048}, "sites": [["Mg", "3a", 0, 0, 0], ["V", "3b", 0, 0, 0.5], ["C", "6c", 0, 0, 0.2515], ["O", "18f", 0.0085, 0.2782, 0.7487]], "relaxed_in": "r²SCAN+U (U = 1 eV on V)", "before_relaxation": {"source": "a calculated one from the Open Quantum Materials Database", "space_group": "R-3", "cell": {"a": 4.701, "c": 14.933}, "sites": [["Mg", "3a", 0, 0, 0], ["V", "3b", 0, 0, 0.5], ["C", "6c", 0, 0, 0.2521], ["O", "18f", 0.0121, 0.281, 0.7481]]}}, "values": {"formation_energy_eV_per_atom": -2.099, "energy_above_hull_meV_per_atom": 15, "band_gap_eV": 2.92, "gap_is_direct": false, "least_direct_gap_eV": 2.96, "density_g_per_cm3": 3.4, "volume_Å3_per_atom": 9.55, "magnetic_order": "antiferromagnetic", "kind_of_order_is_decided_in_this_method": true, "net_moment_μB_per_formula_unit": 0.0, "dimensions_of_bonding": 3, "is_polar": false, "nearest_neighbours_Å": {"C–O": 1.28, "Mg–O": 2.09, "V–O": 2.16}, "neighbours": {"Mg": "6 O at 2.09 Å [MgO₆ octahedron]", "V": "6 O at 2.16 Å [VO₆ octahedron]", "C": "3 O at 1.28 Å", "O": "1 C at 1.28 Å, 1 Mg at 2.09 Å and 1 V at 2.16 Å"}, "shortest_distances_of_other_pairs_Å": {"Mg–V": 3.69}, "lowest_mixture_of_other_formulas": [{"formula": "MgCO3", "space_group": "R-3c", "share_of_atoms": 0.5, "formation_energy_eV_per_atom": -2.3, "structure_is_from": "the Materials Project"}, {"formula": "V3O5", "space_group": "P-1", "share_of_atoms": 0.267, "formation_energy_eV_per_atom": -2.519, "structure_is_from": "the Materials Project"}, {"formula": "CO2", "space_group": "Pa-3", "share_of_atoms": 0.2, "formation_energy_eV_per_atom": -1.463, "structure_is_from": "the Materials Project"}, {"formula": "C", "share_of_atoms": 0.033}], "energy_above_that_mixture_meV_per_atom": 15}, "notes_on_the_results": {"notes": ["Through its 6 O, Mg shares corners with 6 V and 6 C. Through its 6 O, V shares corners with 6 Mg and 6 C. Through its 3 O, C shares corners with 3 Mg and 3 V.", "The formation energy is relative to hcp Mg, V's fitted energy, graphite and O₂'s fitted energy.", "Learned potentials relaxed some other structures of this formula and put them higher, and DFT didn't calculate them. The nearest are in space groups R3 and P-1, and are estimated to lie about 70 and 120 meV per atom higher.", "Occupations of the d shells' natural orbitals, out of 1 for each spin, with U = 1 eV on V: V, majority 0.99 × 3, 0.13 × 2 and minority 0.11 × 2, 0.03, 0.02 × 2."]}, "run_times": {"relaxation_and_ground_state": ["The learned potential PET-OMat, first guess at the structure, which DFT may not use (10 atoms): 12 s on 4 vCPUs (AMD EPYC).", "r²SCAN+U single point, 7 runs: from 6 s (10 atoms, 100 k-points, light settings) to 18 s (10 atoms, 448 k-points, spin-polarised) on 4 vCPUs (AMD EPYC), summing to 62 s.", "r²SCAN+U single point, 3 runs (20 atoms, spin-polarised): from 6 s (54 k-points, light settings) to 22 s (224 k-points) on 16 vCPUs (AMD EPYC), summing to 40 s.", "r²SCAN+U relaxation (10 atoms, 100 k-points, spin-polarised, 6 steps): 7 s on 16 vCPUs (AMD EPYC).", "r²SCAN+U single point with band energies, 2 runs (20 atoms, 224 k-points, spin-polarised): 35 s (bands at 200 k-points) and 35 s (bands at 45 k-points) on 16 vCPUs (AMD EPYC).", "Together these used 36 vCPU-minutes."]}}